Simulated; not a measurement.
{"material": "amorphous Ge₁₆Ga₁₀Te₇₄", "family": "chalcogenide glasses", "design": {"Ge": 16, "As": 0, "Sb": 0, "Si": 0, "Ga": 10, "chalcogens": {"Te": 100}}, "nominal_atomic_percent": {"Ge": 16, "Ga": 10, "Te": 74.0}, "method": "A learned potential (a NEP fitted to r²SCAN-D3) cooled 16 melts of about 400 atoms from 1400 K at 0.5 K/ps in LAMMPS. The melts were cooled under 0.1 GPa, which was then released. The densities and neighbours are the potential's, at 300 K, over the 16 that stayed amorphous. The mean coordination counts an atom's neighbours, which lie within 1.18 times the sum of the covalent radii. The neighbours are counted in the same way. The rest are means over small cells, which the potential quenched faster. r²SCAN-D3 in the DFT code relaxed the atoms without spin, in a cell whose volume the potential had set, and HSE06 was run on the result. A gap lies between a cell's highest filled and lowest empty levels at Γ. The gap without tail states leaves about four orbitals per hundred atoms out of each band. The formation energy is from the elements' crystals, with no correction. The quench is many orders of magnitude faster than any real melt's, and the glass has no hydrogen or pores, so a deposited film may be denser or lighter. This composition may crystallise or unmix when it is really melted. In tests r²SCAN-D3 lowered the potential's resting cells by 20 to 75 meV/atom, so the potential's structures are approximate.", "check_against_measurements": {"summary": "This method's density was compared with 44 bulk chalcogenide glasses. It was 5% low on average and 12% low at worst, and a change between any two was off by 4.4% (root mean square). Between like glasses of one series it did no better than keeping the volume of an atom constant. The error follows the composition, for a reason that is unchecked. Ge–As–Se glasses with at most 25% Ge and at least 60% Se were 6 to 10% too light and GeS₂ 12%, while selenides with 33 to 40% Ge were within 2%, glasses with Ga within about 3%, and tellurides 0 to 5% too light. The number density is the same quantity over the known mean mass, so it has the same errors. No deposited film was compared, and nor was any gap, formation energy or coordination number.", "properties": {"density": {"bar": "met", "least_change_taken_as_resolved": "13%"}, "number density": {"bar": "met", "least_change_taken_as_resolved": "13%"}}}, "density_g_per_cm3": {"mean": 5.351, "standard_error": 0.006}, "atoms_per_nm3": {"mean": 28.512, "standard_error": 0.031}, "mean_coordination": {"mean": 2.704, "standard_error": 0.008}, "formation_energy_ev_per_atom": {"mean": -0.015, "standard_error": 0.003}, "r2scan_gap_ev": {"mean": 0.256, "standard_error": 0.026}, "r2scan_gap_without_tail_states_ev": {"mean": 0.893, "standard_error": 0.062}, "hse06_gap_ev": {"mean": 0.403, "standard_error": 0.039}, "hse06_gap_without_tail_states_ev": {"mean": 1.199, "standard_error": 0.083}, "each_glass_density_g_per_cm3": [5.338, 5.378, 5.338, 5.349, 5.369, 5.384, 5.333, 5.341, 5.323, 5.313, 5.382, 5.335, 5.373, 5.328, 5.374, 5.356], "neighbours": {"Ga": {"Ge": {"number": 0.013, "distance_angstrom": 2.524}, "Te": {"number": 3.987, "distance_angstrom": 2.647}}, "Ge": {"Ga": {"number": 0.008, "distance_angstrom": 2.524}, "Ge": {"number": 0.176, "distance_angstrom": 2.518}, "Te": {"number": 3.693, "distance_angstrom": 2.664}}, "Te": {"Ga": {"number": 0.539, "distance_angstrom": 2.647}, "Ge": {"number": 0.799, "distance_angstrom": 2.664}, "Te": {"number": 0.938, "distance_angstrom": 2.888}}}, "small_cells": {"asked": 6, "relaxed": 6, "with_hse06": 6, "whose_relaxation_ended_early": 0, "with_crystalline_order": 0}, "run_times": ["a learned potential's quench at 0.5 K/ps in LAMMPS, 4 melts to a run, 4 runs (400 atoms): 4,257 to 4,960 s each on 4 vCPUs (AMD EPYC, Intel Xeon).", "a learned potential's quench of 6 small cells in LAMMPS (81 atoms): 160 s on 4 vCPUs (Intel Xeon).", "r²SCAN-D3 relaxation, 6 runs (80 to 81 atoms): 181 to 369 s each on 16 vCPUs (AMD EPYC, Intel Xeon).", "r²SCAN-D3 single point, 6 runs (80 to 81 atoms): 10 to 20 s each on 16 vCPUs (AMD EPYC, Intel Xeon).", "HSE06 single point, 6 runs (80 to 81 atoms): 30 to 49 s each on 16 vCPUs (AMD EPYC, Intel Xeon)."]}